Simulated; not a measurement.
{"formula": "Ag2MgSiSe3S", "space_group": "Cm", "property": "point defect", "of": {"defect": "N on Se's site", "site": ["Se", "4b", 0.1082, 0.2273, 0.7121]}, "method": {"name": "r²SCAN supercell at one k-point, searched from several starting structures in PBEsol, corrected for its size, and set against HSE06's band edges", "program": "VASP 6.6.1, with our DFT code for the band edges and the permittivity, and pydefect 0.10.1 for the correction", "known_error": "Twenty-four acceptors' levels were 0.26 eV from measured ones on average, and mostly too deep; formation energies were 0.5 eV off for Schottky and Frenkel pairs, nearly all in halides, and a like calculation of neutral oxygen vacancies was 0.8 eV off."}, "notes": ["The remaining notes are on the crystal's structure and ground state.", "r²SCAN puts Cu's and Ag's filled d levels too high, so such a compound's gap is typically 0.6 to 1.1 eV too narrow, and can close."], "caution": "Some of these results are doubtful; see the notes after them.", "values": {"host_band_gap_eV": 1.9, "stable_charges": [0, -1], "transition_levels": [{"charges": "0/-1", "above_valence_band_eV": 0.21, "below_conduction_band_eV": 1.69, "kind": "probably a shallow acceptor"}], "formation_energy_with_fermi_level_at_valence_band_top_eV": {"0": 3.2, "-1": 3.41}, "formation_energy_with_fermi_level_in_mid_gap_eV": 2.46, "growth_for_these_energies": {"favours_the_defect": "most", "chemical_potentials_from_elements_at_0_K_eV": {"N": -1.06, "Se": 0.0}, "in_equilibrium_with": ["the phases into which the crystal would decompose, in its place", "elemental Se", "solid SiSe₂ (structure by analogy)", "solid Si₃N₄ from the Materials Project"]}, "unpaired_electrons": {"0": 1, "-1": 0}}, "structure": {"cell": {"a": 7.998, "b": 8.095, "c": 7.183, "beta": 123.52}, "sites": [["Ag", "4b", 0, 0.2327, 0], ["Mg", "2a", 0.4898, 0, 0.482], ["Si", "2a", 1.0006, 0, 0.4858], ["Se", "2a", 0.6573, 0, 0.2548], ["Se", "4b", 0.1082, 0.2273, 0.7121], ["S", "2a", 0.1167, 0, 0.2787]], "relaxed_in": "r²SCAN", "starting_structure": "a calculated one from the Open Quantum Materials Database"}, "ground_state": {"method": "r²SCAN", "program": "our DFT code", "energy_above_hull_meV_per_atom": 54, "magnetic_order": "none"}, "notes_on_the_results": {"notes": ["Charges from +1 to −1 were calculated, in a supercell of 48 atoms whose images lie 10.8 Å apart. There, at one mean-value k-point, away from Γ, VASP relaxed ten defect structures with PBEsol, and then, with r²SCAN, the best at each charge that the defect held. A relaxation stops, often at its first step in the second functional, once it is predicted to gain under 4 meV more in the first or 8 meV in the second, and that gain is counted. One that runs out of steps may have up to 50 meV left. The size correction (after Kumagai and Oba) uses a static permittivity of 8.3 to 8.6 by axis. Of two sites it is on the one that is lowest at a charge of −1, by 0.05 eV in PBEsol. Its other charges were started only there, and on another site its levels may differ.", "Aligned by the mean electrostatic potential, HSE06's valence-band top lies 0.41 eV below r²SCAN's, and its conduction-band bottom 0.16 eV above r²SCAN's, whose gap is 1.34 eV with the supercell's settings. Unless it is said below, a deep level stays put while those edges move, so its depth changes by that edge's shift.", "At a charge of 0 the hole has a wide orbital made of the band's own states, so that hole's energy is counted from the valence-band top, and moves with it from r²SCAN to HSE06.", "At a charge of −1, it has 1 Si at 1.67 Å, 1 Mg at 2.02 Å and 2 Ag at 2.26 Å, where Se had 1 Si at 2.29 Å, 1 Mg at 2.60 Å and 2 Ag at 2.65 Å, and lies 0.3 Å off the site. At a charge of 0, with one unpaired electron and 37% of the atoms' spin on one N and two Ag, it has 1 Si at 1.69 Å, 1 Mg at 2.05 Å and 2 Ag at 2.20 to 2.23 Å, where Se had 1 Si at 2.29 Å, 1 Mg at 2.60 Å and 2 Ag at 2.65 Å, and lies 0.4 Å off the site, and 2 Ag atoms have moved 0.7 to 0.9 Å towards the defect's site.", "These energies put the crystal 54 meV per atom above its competing phases of other formulas, so it is taken as level with them, which narrows the chemical potentials' range or fixes them.", "The following capture's numbers are only for information, and aren't settled, since a carrier has a wide orbital, which so small a cell confines. At a charge of 0 the defect can capture an electron from the conduction-band bottom, which frees 1.69 eV. The atoms then move, by 5.4 amu^½ Å in mass-weighted distance, and give 0.12 eV to phonons, so the emission peaks at 1.57 eV. Of that relaxation, 0.06 eV is the correction for the cell's size, mostly for the ions' polarisation beyond it. The motion and its forces are only those within the cell. They relax too little within the cell for the phonons' energy to be told from noise, but by a classical estimate the band is 0.19 eV wide at half its height at 300 K. As it came, that energy is 52 meV, for a Huang–Rhys factor of 2.3, which is only for information. The two states' parabolas cross 5.2 eV up, which is the classical barrier to capture without light. Any error in HSE06's gap passes into these energies.", "At a charge of +1 at least one starting structure didn't settle, or rearranged the whole cell, and is left out.", "N₂ is taken as no richer than at 1000 K and 1 bar, and all else is at 0 K. No growth is in equilibrium with so unstable a crystal. Its own atoms' chemical potentials are on average 0.05 eV higher than those that are used, and one element's may be many times that, which would shift the formation energies, but not the levels.", "The level (0/−1) is probably shallow, since nearly all of its depth is the correction for the cell's size. Only the nearest neighbours are listed, so longer bonds may be left out."]}, "run_times": {"this_property": ["Our DFT code, r²SCAN single point (8 atoms, 60 k-points): 12 s on 4 vCPUs (AMD EPYC).", "Our DFT code, HSE06 single point with band energies (8 atoms, 75 k-points, bands at 1 k-point): 1.7 min on 16 vCPUs (AMD EPYC).", "Our DFT code, r²SCAN single point with band energies (8 atoms, 100 k-points, bands at 4 k-points): 18 s on 4 vCPUs (AMD EPYC).", "Our DFT code, r²SCAN DFPT Γ-point phonons, permittivity and Born charges with their ground state (8 atoms, 128 k-points, further k-points of its own for the field's response): 88 s on 16 vCPUs (AMD EPYC).", "pydefect, finite-size charge corrections, 11 runs: 3 to 4 s each on 4 vCPUs (AMD EPYC), summing to 34 s.", "Its runs, timed or not, include those on the perfect crystal, and any on an element, but not those behind its hull of competing phases."]}}